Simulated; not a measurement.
{"step": "AlH(dmap)* → AlH* + dmap*", "abbreviations": {"dmap": "1-dimethylamino-2-propoxide, C5H12NO"}, "face": "Ni(111)", "about": "Part of a network of reactions for the thermal atomic layer deposition of Ni on itself. The slab was cut from the crystal at rev-vdW-DF2's lattice (a = 3.497 Å), and is 6.1 Å thick, with its lowest 50% of atoms held. It's a magnet in rev-vdW-DF2, with up to 0.7 μB on an atom, and the learned potentials that proposed its structures take no spin. In rev-vdW-DF2's tests of this slab with Cl, CO and an adatom, a finer k-mesh than the energies' moved an energy of adsorption by up to 0.01 eV (0.8%), a wider cell (where the site was the same) by 0.007 eV (0.4%), and more held layers by 0.01 eV (0.6%), where the percentages are of those energies' mean size. r²SCAN+rVV10 makes the clean slab a stronger magnet than rev-vdW-DF2 does (0.81 μB an atom against 0.65), and can stand apart on it: counted from CH₄ and H₂, it puts a C atom 0.48 eV higher, against at most 0.13 on the pure metals without spin.", "method": "Plane-wave PAW DFT in our DFT code. rev-vdW-DF2 made the structures and vibrations, from starts that learned potentials proposed, and r²SCAN+rVV10, optB88-vdW and RPBE are single points on those structures. optB88-vdW is close kin to rev-vdW-DF2, so their agreement shows little, and RPBE has no dispersion, so it binds large fragments too weakly. A star marks what is adsorbed. Each fragment is alone in its cell on a clean face, where a film that grows is crowded and rough. Energies are electronic, with no zero-point energy unless they say so. The slab is Ni64, with its lowest 32 atoms held, in a cell of 0.85 nm² by 25 Å, with a dipole correction. Its k-mesh is 2×2 shifted for structures and 3×3 shifted for energies, which are extrapolated from a Gaussian smearing of 0.2 eV. Each energy had a search for lower electronic states. rev-vdW-DF2's also tested for a magnet, and the other methods have spin only where it found one. Wavenumbers are with the slab held still, so by the reduced mass the stretch of a bond to one of its atoms is too low, by up to about half where that atom is much the lighter. Reactants and products are each at their lowest found, and apart, from runs that aren't among those timed here. Atoms count as bonded within 1.22 times the sum of their covalent radii plus 0.1 Å, and hollows of different stacking aren't told apart.", "search": "The learned potential PET-MAD began 64 scans, and refined the lowest. Another learned potential climbed from 32 copies of the lowest tops. DFT tried 1 of the lowest paths, and a lower one may exist. Moves between sites and conformers are taken to be faster than the step. One calculator jumped between all these structures, which is the likely cause of any warning on its trajectory's energy.", "known_errors": ["Against 15 barriers of small molecules on Ru, Rh, Ir and NiAl, derived from measurements (three are those of functionals that match molecular beams, one of them RPBE), the mean absolute error was 0.41 eV (46% of the mean size) in rev-vdW-DF2, 0.50 (55%) in r²SCAN+rVV10, 0.35 (39%) in optB88-vdW and 0.16 (18%) in RPBE. On average rev-vdW-DF2 put the 7 from the gas 0.56 eV (77%) too low, the 5 splittings on the surface 0.29 eV (31%) too low and the 3 recombinations 0.28 eV (22%) too high. In rev-vdW-DF2, 29 differences between them of over 0.2 eV (0.87 on average) were 58% off, and 86% had the right sign. So rev-vdW-DF2 missed our pass mark (0.2 eV and 25%, with differences under 50% off and 85% right in sign). RPBE met it. Trends between faces are barely tested. No measured case had a halogen, a precursor or a large ligand, or was on Mo or a silicide.", "In all 26 whole reactions that were checked against tabulated enthalpies (of metal halides, carbonyls and RuO₄), all four methods put the way from the gaseous precursor to the film too far uphill, by a mean 1.6 to 1.9 eV a molecule (47% to 57% of the mean size). Their spread doesn't show this error, and how it's shared among the steps is unknown.", "A random 162 steps were searched again on PET-MAD alone, about three times as hard and from another seed. In rev-vdW-DF2 its top was over 0.1 eV lower (about 14% of a typical barrier) in 24, and that much higher in 11. Only 10 of the lower ones were converged saddles that lead to the products, and those were at most 0.5 eV lower.", "As a test of the program alone, VASP made r²SCAN+rVV10 single points on the same structures for 1099 steps of smaller fragments without spin. Its barriers differed from our DFT code's by a mean 0.004 eV (0.6% of their mean size), and by at most 0.03."], "outcome": "The top is a saddle that was converged on DFT's forces, with a negative curvature along its mode. DFT relaxations from its two sides gave the structures before and after it. Those could stop at 0.05 eV/Å, so either may be a shelf and no true minimum. It's the highest point of a path of several stages, not all of which DFT followed.", "top_above_the_reactants_eV": {"rev-vdW-DF2": 0.42, "r²SCAN+rVV10": 0.45, "optB88-vdW": 0.4, "RPBE": 0.28, "range": "0.17 eV, 44% of their mean size (0.05 eV without RPBE)"}, "reaction_energy_eV": {"rev-vdW-DF2": -0.27, "r²SCAN+rVV10": -0.3, "optB88-vdW": -0.27, "RPBE": -0.05, "range": "0.25 eV, 112% of their mean size (0.03 eV without RPBE)", "signs": "agree"}, "rates": {"about": "By transition-state theory, at kT/h over the highest in free energy of the top and the two sides, with no tunnelling, diffusion or count of equivalent paths. Where two fragments meet, a constant is per site, and is to be multiplied by both coverages. The adsorbate's atoms vibrate harmonically on a rigid slab, with imaginary modes and those under 50 cm⁻¹ raised to that, which understates the entropy of what is loosely bound.", "°C": [200, 300, 400], "forward": {"rev-vdW-DF2_zero_point_change_to_the_top_eV": -0.05, "rev-vdW-DF2_prefactor_over_the_top_at_300_°C_per_s": "9.1e+12", "log10_rate_constant_per_s": {"rev-vdW-DF2": [8.9, 9.7, 10.2], "r²SCAN+rVV10": [8.6, 9.4, 10.0], "optB88-vdW": [9.1, 9.8, 10.3], "RPBE": [10.4, 10.9, 11.2], "range": [1.8, 1.5, 1.2], "range_without_RPBE": [0.5, 0.4, 0.3]}}, "backward": {"rev-vdW-DF2_zero_point_change_to_the_top_eV": -0.03, "rev-vdW-DF2_prefactor_over_the_top_at_300_°C_per_s": "9.5e+12", "log10_rate_constant_per_s": {"rev-vdW-DF2": [5.9, 7.1, 8.0], "r²SCAN+rVV10": [5.3, 6.7, 7.6], "optB88-vdW": [6.1, 7.3, 8.2], "RPBE": [9.7, 10.3, 10.7], "range": [4.4, 3.6, 3.1], "range_without_RPBE": [0.8, 0.6, 0.6]}}}, "in_rev-vdW-DF2": {"apart": {"AlH(dmap)*": "Al to 3 Ni; O to 3 Ni", "AlH*": "Al to 3 Ni", "dmap*": "O to 3 Ni; N to 1 Ni"}, "along_the_path": {"before": {"eV_against_the_top_on_the_structures_mesh": -0.42, "parting_Al1–N12_Å": 2.14, "bonded": "Al to 3 Ni; O to 3 Ni"}, "top": {"eV_against_the_top_on_the_structures_mesh": 0.0, "parting_Al1–N12_Å": 3.37, "bonded": "Al to 3 Ni; O to 3 Ni"}, "after": {"eV_against_the_top_on_the_structures_mesh": -0.66, "parting_Al1–N12_Å": 5.14, "bonded": "Al to 3 Ni; O to 3 Ni; N to 1 Ni"}}, "at_the_top": {"bonds_to_the_slab_Å": {"Al1–Ni(s)": [2.32, 2.32, 2.43], "O8–Ni(s)": [1.97, 1.98, 1.99]}, "own_bonds_Å": {"C2–C6": 1.52, "C6–O8": 1.46, "C6–C9": 1.53, "C9–N12": 1.46, "N12–C13": 1.46, "N12–C17": 1.46, "Al1–H21": 1.59}, "bader_charge_e": 0.56, "bader_charges_e": {"Al1": 1.77, "C2": 0.01, "C6": 0.45, "O8": -1.03, "C9": 0.34, "N12": -0.96, "C13": 0.31, "C17": 0.32}, "work_function_eV": {"clean": 5.33, "with_it": 4.14}, "d_band_centre_of_the_bonded_atoms_when_clean_eV": -1.46, "moment_of_the_cell_μB": {"clean": 41.45, "with_it": 40.61}, "largest_move_of_a_slab_atom_Å": 0.19, "wavenumbers_cm-1": "48i 61 67 78 101 126 148 158 189 226 235 274 284 292 330 351 379 388 407 462 505 526 540 795 829 896 912 1020 1022 1034 1073 1080 1114 1136 1179 1249 1259 1293 1314 1348 1361 1385 1410 1420 1424 1426 1428 1437 1446 1452 1854 2788 2809 2828 2917 2924 2925 2937 2976 2992 2995 3007 3034", "structure_Å": "Al1 0.00 0.00 1.84; C2 5.07 -1.47 3.23; H3 4.88 -0.39 3.07; H4 5.32 -1.63 4.29; H5 5.95 -1.76 2.62; C6 3.86 -2.29 2.82; H7 4.10 -3.36 2.94; O8 3.59 -2.10 1.40; C9 2.67 -1.94 3.72; H10 3.02 -2.17 4.75; H11 2.50 -0.85 3.67; N12 1.40 -2.61 3.45; C13 1.55 -4.05 3.25; H14 2.16 -4.27 2.36; H15 0.56 -4.49 3.08; H16 2.01 -4.55 4.13; C17 0.47 -2.38 4.55; H18 -0.52 -2.76 4.28; H19 0.39 -1.30 4.75; H20 0.81 -2.88 5.48; H21 -0.05 0.27 3.41; Ni(s) -0.19 -1.38 -0.01; Ni(s) -1.40 0.79 0.02; Ni(s) 1.10 0.83 -0.03; Ni(s) 2.24 -1.31 0.17; Ni(s) 3.56 -3.53 0.06; Ni(s) 4.82 -1.34 0.06"}}, "run_times": ["a search for a fragment's poses with the learned potential PET-MAD (85 atoms): 948 s on 16 vCPUs (AMD EPYC).", "a search for a step's saddles with the learned potential PET-MAD (85 atoms): 5,496 s on 16 vCPUs (Intel Xeon).", "rev-vdW-DF2 search for a saddle and its ends in our DFT code, with the learned potential PET-MAD choosing the steps (85 atoms): 1,457 s on 16 vCPUs (AMD EPYC).", "rev-vdW-DF2 relaxation of a slab in our DFT code (64 atoms): 78 s on 16 vCPUs (AMD EPYC).", "rev-vdW-DF2 single point on a slab in our DFT code, with a search for lower electronic states, 3 runs (64 to 85 atoms): 123 to 347 s each on 16 vCPUs (AMD EPYC, Intel Xeon).", "r²SCAN+rVV10 single point on a slab in our DFT code, with a search for lower electronic states, 2 runs (64 to 85 atoms): 859 to 1,298 s each on 16 vCPUs (AMD EPYC, Intel Xeon).", "optB88-vdW single point on a slab in our DFT code, with a search for lower electronic states, 2 runs (64 to 85 atoms): 183 to 463 s each on 16 vCPUs (AMD EPYC, Intel Xeon).", "RPBE single point on a slab in our DFT code, with a search for lower electronic states, 2 runs (64 to 85 atoms): 187 to 471 s each on 16 vCPUs (Intel Xeon).", "searches for saddles and their ends with a learned potential, and not DFT (85 atoms): 19 s on one shared H100.", "rev-vdW-DF2 force constants of an adsorbate by finite differences in our DFT code, 4 runs (85 atoms): 892 to 983 s each on 16 vCPUs (AMD EPYC, Intel Xeon)."]}